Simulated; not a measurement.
{"formula": "Y3Zn2", "space_group": "P4/mmm", "property": "optical response and colour of a metal", "method": {"name": "r²SCAN", "program": "dft", "known_error": "In our tests on 21 metals, its reflectance near 633 nm missed the measured one by 4 percentage points in the median, but by 19 to 28 in copper, TiN and AuAl₂, and in an earlier test by 38 in VN."}, "notes": ["The spectrum is that of independent particles, without local fields or spin–orbit coupling. The free electrons' damping isn't calculated, but taken as 0.1 eV. The transitions between bands are smeared by 0.1 eV, and their lifetimes, which would smooth peaks and dips, are left out.", "A reflectance is a flat surface's at normal incidence, and the colour is that of its mirror reflection in daylight. They and ε are means over polarisations. The film is free-standing and has that mean ε, and the sunlight is AM1.5G. The sphere is far smaller than the wavelength, and a value for a range is a mean over photon energy. The dip is the lowest clear local minimum from 390 to 750 nm, and its place is only rough.", "The lowest plasmon is taken as the first energy at which ε₁ rises through zero with an ε₂ under 2, or under 5 if that zero is sharp. The strongest peak of energy loss can lie far higher. Over 8 eV ε₁ often grazes zero, so the plasmon can be many eV wide, and another zero could have counted. Its energy hasn't been tested against measurement."], "structure": {"cell": {"a": 3.561, "c": 19.643}, "sites": [["Y", "1a", 0, 0, 0], ["Y", "1d", 0.5, 0.5, 0.5], ["Y", "2g", 0, 0, 0.1813], ["Y", "2g", 0, 0, 0.3621], ["Zn", "2h", 0.5, 0.5, 0.0921], ["Zn", "2h", 0.5, 0.5, 0.2719]], "relaxed_in": "r²SCAN", "starting_structure": "a calculated one from the Alexandria database"}, "values": {"unscreened_plasma_energy_of_free_electrons_eV": 2.68, "least_unscreened_plasma_energy_over_polarisations_eV": 1.68, "polarisation_of_plasmon_and_onset": "across c", "lowest_plasmon_eV": 12.56, "interband_onset_eV": null, "reflectance_percent": {"450 nm": 50, "550 nm": 48, "633 nm": 49, "650 nm": 49}, "permittivity_at_633_nm": {"ε1": 0.33, "ε2": 15}, "dip_in_reflectance": {"wavelength_nm": 400, "reflectance_percent": 46}, "interband_ε2": {"0.5 eV": 57, "0.75 eV": 29, "1 eV": 23, "1.25 eV": 21, "1.5 eV": 19, "2 eV": 15, "3 eV": 11, "5 eV": 5.0}, "colour_CIELAB": {"L*": 75, "a*": 0, "b*": -1, "C*": 1}, "sunlight_absorbed_by_an_opaque_piece_percent": 46, "daylight_through_a_10_nm_film_percent": 29, "width_of_hyperbolic_range_eV": 0.0, "absorption_of_a_small_sphere_in_water_um2_per_um3": {"400 to 700 nm": 18, "700 to 1350 nm": 7.1}, "mean_interband_ε2_from_800_to_2500_nm": 27}, "ground_state": {"method": "r²SCAN", "program": "dft", "energy_above_hull_meV_per_atom": 24, "magnetic_order": "none"}, "notes_on_the_results": {"notes": ["The free electrons' plasma energy is 2.68 eV (3.1 across c and 1.7 along c). The plasmon is given for light polarised across c, where the crystal conducts best. That polarisation's ε₁ first rises through zero at 1.11 eV, but with an ε₂ of 21 that is too damped to count as a plasmon. The lowest zero that is sharp, or has little loss, is the plasmon at 12.56 eV.", "Up to 8 eV, the mean ε₂ of the transitions between bands has a local peak of 5.3 at 6.6 eV. For light polarised across c, the ε₂ of the transitions between bands is already over 1 at 0.3 eV, the lowest energy that is looked at, so no onset is given. A clear window, in which it stays under 1 just above the plasmon, is looked for only where the plasmon lies under 5 eV.", "At 633 nm, by axis, ε is 1.1 + 15i across c and −1.1 + 16i along c. Depending on the polarisation, it reflects 48% across c and 51% along c, a contrast of 4 points by the unrounded values.", "The absorption of a small sphere of it in water has no strong, clear peak between 0.5 and 5 eV, but rises to 101 μm² per μm³ by 5 eV. The sphere's plasmon needs ε₁ near −3.5 and a small ε₂.", "From 1.52 eV to 2.48 eV, ε₁ is negative for one polarisation and positive for another, and that is the widest of several such stretches. But to count as hyperbolic it has to be larger in size than ε₂ in both, and no such range is 0.05 eV wide. Within that stretch it comes nearest at 2.34 eV, where ε is 2.2 + 16i across c and −1.9 + 14i along c."]}, "run_times": {"this_property": ["r²SCAN single point with independent-particle optics (10 atoms, 288 k-points, 160 bands, k·p interpolation between the k-points): 1.8 min on 4 vCPUs (AMD EPYC)."]}}